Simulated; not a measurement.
{"formula": "Y3BiO7", "space_group": "Cmcm", "property": "electric field gradients and quadrupole couplings", "method": {"name": "r²SCAN", "program": "dft", "known_error": "In our tests on 74 crystals, 83 quadrupole couplings of various elements lay typically 10% from the measured ones, and within 25% four times in five, though small ones can be far off."}, "notes": ["The gradients are for atoms at rest. Vzz is the tensor's principal value of largest size. A coupling is the size of eQVzz/h, for the isotope's tabulated quadrupole moment Q (Stone, IAEA, INDC(NDS)-0833, 2021, and for Bi arXiv:2503.19488). A site's number counts its element's sites in the structure's order. The gradients are calculated with harder PAW data than usual, which can change the gradients at elements other than Bi by about a tenth.", "Spin–orbit coupling is left out, which can move the gradients at and beside Bi. In our tests it moved some heavy elements' by next to nothing, and Bi's in Bi₂Se₃ by over half.", "The remaining notes are on the crystal's structure and ground state.", "The gap in r²SCAN is typically 20 to 30% too narrow, by our tests."], "caution": "Some of these results are doubtful; see the notes after them.", "values": {"sites": {"Y1": {"Vzz_1e21_V_per_m2": -8.52, "asymmetry": 0.92}, "Y2": {"Vzz_1e21_V_per_m2": -7.63, "asymmetry": 0.69}, "Bi": {"Vzz_1e21_V_per_m2": 33.0, "asymmetry": 0.33, "Vzz_axis": "at 77° to its shortest bond (to O)", "isotope": "209Bi", "quadrupole_coupling_size_MHz": 337, "highest_NQR_line_MHz": 55.6}, "O1": {"Vzz_1e21_V_per_m2": -3.03, "asymmetry": 0.73, "isotope": "17O", "quadrupole_coupling_size_MHz": 1.87, "highest_NQR_line_MHz": 0.518}, "O2": {"Vzz_1e21_V_per_m2": -6.9, "asymmetry": 0.59, "isotope": "17O", "quadrupole_coupling_size_MHz": 4.27, "highest_NQR_line_MHz": 1.21}, "O3": {"Vzz_1e21_V_per_m2": -0.94, "asymmetry": 0.5, "isotope": "17O", "quadrupole_coupling_size_MHz": 0.58, "highest_NQR_line_MHz": 0.167}, "O4": {"Vzz_1e21_V_per_m2": 9.39, "asymmetry": 0.16, "isotope": "17O", "quadrupole_coupling_size_MHz": 5.81, "highest_NQR_line_MHz": 1.74}}}, "structure": {"cell": {"a": 7.518, "b": 10.638, "c": 7.605}, "sites": [["Y", "4a", 0, 0, 0], ["Y", "8g", 0.2339, 0.2644, 0.25], ["Bi", "4b", 0, 0.5, 0], ["O", "4c", 0, 0.1372, 0.25], ["O", "4c", 0, 0.4169, 0.25], ["O", "4c", 0, 0.8689, 0.25], ["O", "16h", 0.2073, 0.3736, 0.53]], "relaxed_in": "r²SCAN", "starting_structure": "a calculated one from the Alexandria database"}, "ground_state": {"method": "r²SCAN", "program": "dft", "energy_above_hull_meV_per_atom": 11, "magnetic_order": "none"}, "notes_on_the_results": {"notes": ["By Löwdin's projections, Bi's p orbital along the axis of Vzz holds 0.55 electrons, and the two across it 0.57 each on average. These counts move charge from anions to cations, so they compare only between sites with like neighbours, and to about 0.03 electron. In our tests an imbalance of under 0.2 electron followed the gradient poorly.", "Where the asymmetry is near 1, Vzz's sign and axis say little.", "The remaining notes are on the crystal's structure and ground state.", "The crystal lies 11 meV per atom above another structure of this formula, one built by analogy with a form of Tb₃SbO₇, in space group P-1."]}, "run_times": {"this_property": ["r²SCAN single point with electric field gradients (22 atoms, 128 k-points, 800 eV cutoff): 36 s on 4 vCPUs (AMD EPYC).", "r²SCAN single point (22 atoms, 128 k-points): 26 s on 4 vCPUs (AMD EPYC).", "Together these used 4.1 vCPU-minutes."]}}